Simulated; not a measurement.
{"title": "Later ligand exchange, on hydroxylated hexagonal La₂O₃(0001), with 10.0 OH per nm²: first Ta(NtBu)(NEt₂)₃ binds at O–H and loses NEt₂ as HNEt₂; and in this step the grafted group loses NEt₂ as HNEt₂ to another O–H", "sort": "later ligand exchange", "process": "Steps of this sort occur in a precursor's half-cycle of atomic layer deposition. These molecules and this surface are one of many combinations that were calculated for comparison, and need not be a working process.", "equation": "O–H* + O–Ta(NtBu)(NEt₂)₂* → (O)₂Ta(NtBu)(NEt₂)* + HNEt₂", "notation": "A star marks what is bound to the surface. The atoms before a grafted atom count the surface's hydrogens that its ligands have taken, and it may be bonded to more. NtBu is tert-butylimido and NEt₂ is diethylamido.", "surface": "hydroxylated hexagonal La₂O₃(0001), with 10.0 OH per nm², carrying the product of O–H* + Ta(NtBu)(NEt₂)₃ → O–Ta(NtBu)(NEt₂)₂* + HNEt₂. Its Ta atom is bonded to one O and one OH of the face's own", "molecules": ["Ta(NtBu)(NEt₂)₃, (tert-butylimido)tris(diethylamido)tantalum (TBTDET)", "HNEt₂, diethylamine"], "series": [{"series": "on several surfaces: first Ta(NtBu)(NEt₂)₃ binds at X–H and loses NEt₂ as HNEt₂; and in this step the grafted group loses NEt₂ as HNEt₂ to another X–H", "what_changes": "the surface", "here": "hydroxylated hexagonal La₂O₃(0001), with 10.0 OH per nm²"}, {"series": "on hydroxylated hexagonal La₂O₃(0001), with 10.0 OH per nm²: Ta(NtBu)(NEt₂)₃ loses one NEt₂ after another, the first as it arrives from the gas", "what_changes": "the number of ligands already lost", "here": 1}], "method": {"slab": "The slab was cut from the bulk crystal, with 2 layers of five planes, of which the lowest is held. Water was split on it, at places that were sought with the learned potential PET-MAD and ranked in r²SCAN+rVV10. Its top layer is an oxyhydroxide, with one OH in twelve buried. Its back is bare and relaxed. The cell has r²SCAN+rVV10's own lattice constants. The ending has many forms. This is the lowest that a search found in this cell, and an adsorbate may bring about a lower one. For this record DFT relaxed all but the 45 held atoms of the slab's 152 (La₃₆TaC₁₂H₄₀N₃O₆₀), in a periodic cell of 11.79 by 11.79 Å at 120° (1.20 nm²) that is 30 Å high.", "dft": "Plane-wave PAW DFT in our DFT code, with a cutoff of 540 eV (around which the plane waves fade out), the Γ point alone, Gaussian smearing of 0.01 eV and a dipole correction. Each gas is one molecule in a box, at the same cutoff. Structures were converged on r²SCAN+rVV10's own forces, to 0.03 eV/Å unless a doubt says otherwise, by our optimiser, in which a learned potential only chooses the next point. Each energy is then a single point with a search for lower electronic states, magnetic ones included. The values in HSE06-D3(BJ), rev-vdW-DF2, RPBE and ωB97M-V are such single points on r²SCAN+rVV10's structures, and not those methods' own minima or saddles. RPBE has no dispersion term, so can put a state that dispersion binds, as it does a large adsorbed molecule, far too high.", "search": "Paths were searched with the potential PET-MAD (PET-MAD-S 1.6, learned from r²SCAN without spin), with D3(BJ) added. From 18 choices of reacting atoms it relaxed 288 poses with the bonds half made, tried to climb from 33 of them to saddles, and drove the bonds from 20 other starts, and found 50 paths, repeats included. The choices were of these sorts: at an OH bonded to two La and one Ta, with that group's own hydrogen; at an OH bonded to three La, with that group's own hydrogen; at an OH bonded to two La and one Ta, with the proton of a neighbour, an OH bonded to three La; at an OH bonded to three La, with the proton of a neighbour, an OH bonded to three La. A second learned potential made 191 further searches for saddles. 8 of the lowest paths were then tried in DFT. The record gives one that runs downhill from the gas if there is one, and otherwise the lowest, preferring those without side reactions. Each saddle has a negative curvature in DFT, and was followed down on both sides. A lower path, or another reaction altogether, may exist.", "zero_point_terms": "They are harmonic, from the vibrations of 19 atoms at and around the reacting bonds, with all the others held. Each is for r²SCAN+rVV10's own states, and needn't suit a method whose value is between others. None is given for a value whose free molecule isn't wholly among those atoms.", "warnings": "The optimiser's points go through the program's interface for dynamics, which can warn of a trajectory's energy whenever the search jumps to an unrelated structure. A real change of electronic state at a given structure shows against its single point, and is then listed as a doubt."}, "known_errors": ["This sort of step missed our check against measurements. Against 4 measured apparent activation energies, of silanes with silica's OH and of water with Al–CH₃, with zero-point terms added, r²SCAN+rVV10 was off by 0.27 eV on average (31% of their mean size), and too low in 2. On the same structures the error was 0.26 eV (30%) in HSE06-D3(BJ), 0.28 eV (33%) in rev-vdW-DF2, 0.48 eV (56%) in RPBE. Of 5 differences over 0.3 eV between those cases, r²SCAN+rVV10 had the right sign in 3, and was off by 0.45 eV (55%) on average. One reference was measured in supercritical CO₂, and one is our slope through two measured rates. No barrier of a metal precursor, or on a nitride, was checked. As a rough test of energies, one molecule's ligand exchanges in r²SCAN+rVV10 released this share of a whole cycle's measured heat, which includes the film's condensation: 72% for Al₂O₃.", "In 97 random steps of this kind, searched with one potential, a second search with twice the tries found a path more than 0.1 eV lower, or one with no barrier, in 16, where barriers averaged 0.9 eV. Three slower ones hadn't ended, and neither search can find a mechanism that wasn't among its routes.", "On our structures, mostly of non-metals, VASP's single points repeated 133 of r²SCAN+rVV10's barriers to 0.008 eV on average (1% of their mean size), and 159 reaction energies to 0.012 eV (1%). A finer k-mesh moved such values by under 0.01 eV on average (under 1%), and by 0.17 eV at most.", "Energies are electronic ones, extrapolated to no smearing, with no zero-point, thermal or entropy terms and no spin–orbit coupling. They hold for this slab and coverage, and the slab's size wasn't varied for this case."], "doubts": ["Some of these results are doubtful; see the notes after them."], "reacting_bonds": {"site_and_mechanism": "at an OH bonded to three La, with that group's own hydrogen", "bonds_to_form": ["H98–N125", "Ta108–O90"], "bonds_to_break": ["O90–H98"], "bonds_free_to_break_or_stay": ["Ta108–N125"]}, "outcome": "One saddle was found on the path. The path's largest rise is from the surface before the step to the products apart.", "values": [{"quantity": "barrier", "definition": "The energy of the saddle less that of the surface before the step. The path itself starts 0.07 eV above the latter, and no barrier between those two was calculated.", "eV": {"r²SCAN+rVV10": 0.39, "HSE06-D3(BJ)": 0.46, "rev-vdW-DF2": 0.39, "RPBE": 0.79, "ωB97M-V": 0.51}, "agreement": "The slab's 4 methods with dispersion span 0.12 eV, or 31% of r²SCAN+rVV10's value.", "zero_point_term_to_add_eV": {"r²SCAN+rVV10": -0.07}}, {"quantity": "reverse barrier", "definition": "The energy of the saddle less that of the path's end.", "eV": {"r²SCAN+rVV10": 0.26, "HSE06-D3(BJ)": 0.24, "rev-vdW-DF2": 0.25, "RPBE": 0.32, "ωB97M-V": 0.33}, "agreement": "The slab's 4 methods with dispersion span 0.09 eV, or 35% of r²SCAN+rVV10's value.", "zero_point_term_to_add_eV": {"r²SCAN+rVV10": -0.15}}, {"quantity": "largest rise", "definition": "Each method's own largest rise from one state to a later one, between the reactants and the products, among the states that it calculated. In r²SCAN+rVV10 it's from the surface before the step to the products apart.", "eV": {"r²SCAN+rVV10": 1.19, "HSE06-D3(BJ)": 1.24, "rev-vdW-DF2": 1.01, "RPBE": 0.79, "ωB97M-V": 1.38}, "agreement": "The slab's 4 methods with dispersion span 0.37 eV, or 31% of r²SCAN+rVV10's value."}, {"quantity": "reaction energy", "definition": "The energy of the products apart less that of the surface before the step. It's negative where the step releases energy. The surface after was relaxed from this path's end, and may not be in its lowest form.", "eV": {"r²SCAN+rVV10": 1.19, "HSE06-D3(BJ)": 1.24, "rev-vdW-DF2": 1.01, "RPBE": -0.17, "ωB97M-V": 1.38}, "agreement": "The slab's 4 methods with dispersion agree on the sign, and span 0.37 eV, or 31% of r²SCAN+rVV10's value. RPBE, without dispersion, has the opposite sign to r²SCAN+rVV10."}, {"quantity": "reaction energy to the lowest product found", "definition": "The same equation's energy, to the lowest product of a separate search over sites and conformers, which a learned potential proposed and DFT relaxed. No path to that product was calculated. This case's series take this value. Its route or site, before it relaxed: with the Ta set on two O of the face's, in a search over the places beside its anchor. In it O100 is bonded to Ta108, La80 and La78; Ta108 is bonded to N113, O100, O93 and N140.", "eV": {"r²SCAN+rVV10": 0.29, "HSE06-D3(BJ)": 0.32, "rev-vdW-DF2": 0.16, "RPBE": -1.16, "ωB97M-V": 0.37}, "agreement": "The slab's 4 methods with dispersion agree on the sign, and span 0.21 eV, or 72% of r²SCAN+rVV10's value. RPBE, without dispersion, has the opposite sign to r²SCAN+rVV10."}, {"quantity": "reaction energy before anything leaves", "definition": "The energy of the path's end less that of the surface before the step.", "eV": {"r²SCAN+rVV10": 0.13, "HSE06-D3(BJ)": 0.22, "rev-vdW-DF2": 0.14, "RPBE": 0.47, "ωB97M-V": 0.18}, "agreement": "The slab's 4 methods with dispersion agree on the sign, and span 0.09 eV, or 69% of r²SCAN+rVV10's value. RPBE, without dispersion, has the same sign as r²SCAN+rVV10.", "zero_point_term_to_add_eV": {"r²SCAN+rVV10": 0.08}}, {"quantity": "desorption energy of what leaves", "definition": "The energy of the products apart less that of the path's end. It includes the surface's relaxation afterwards, and no barrier to it was searched for.", "eV": {"r²SCAN+rVV10": 1.06, "HSE06-D3(BJ)": 1.03, "rev-vdW-DF2": 0.87, "RPBE": -0.64, "ωB97M-V": 1.21}, "agreement": "The slab's 4 methods with dispersion agree on the sign, and span 0.34 eV, or 32% of r²SCAN+rVV10's value. RPBE, without dispersion, has the opposite sign to r²SCAN+rVV10."}], "rate_constants": {"about": "log₁₀ of rates in s⁻¹ over one saddle at one site, by harmonic transition-state theory. Each takes its method's energies, and r²SCAN+rVV10's quantum vibrations of the atoms that the zero-point terms cover, with those under 50 cm⁻¹ raised to that. The spread is that of the methods with dispersion. It isn't the whole error, since tunnelling, other paths, anharmonic motion and the other atoms' entropy are left out. None is given where a barrier is too low for the theory, or from a molecule that the method binds by under 3kT. They haven't been checked against measurements, and aren't rates of growth or etching.", "tables": [{"of": "From the surface before the step over the saddle. The products lie above this saddle, so the whole step can be far slower.", "rates": [{"celsius": 100, "log10_per_second": {"r²SCAN+rVV10": 8.2, "HSE06-D3(BJ)": 7.4, "rev-vdW-DF2": 8.2, "RPBE": 2.9, "ωB97M-V": 6.7}, "spread_in_decades": 1.5}, {"celsius": 200, "log10_per_second": {"r²SCAN+rVV10": 9.1, "HSE06-D3(BJ)": 8.4, "rev-vdW-DF2": 9.1, "RPBE": 4.9, "ωB97M-V": 7.9}, "spread_in_decades": 1.2}, {"celsius": 300, "log10_per_second": {"r²SCAN+rVV10": 9.7, "HSE06-D3(BJ)": 9.1, "rev-vdW-DF2": 9.7, "RPBE": 6.2, "ωB97M-V": 8.7}, "spread_in_decades": 1.0}, {"celsius": 400, "log10_per_second": {"r²SCAN+rVV10": 10.1, "HSE06-D3(BJ)": 9.6, "rev-vdW-DF2": 10.1, "RPBE": 7.2, "ωB97M-V": 9.2}, "spread_in_decades": 0.9}]}, {"of": "Backwards from the path's end over the saddle. The molecule can desorb instead, so this doesn't rank gases by how readily they react.", "rates": [{"celsius": 100, "log10_per_second": {"r²SCAN+rVV10": 11.2, "HSE06-D3(BJ)": 11.5, "rev-vdW-DF2": 11.4, "RPBE": null, "ωB97M-V": 10.3}, "spread_in_decades": 1.2}, {"celsius": 200, "log10_per_second": {"r²SCAN+rVV10": 11.6, "HSE06-D3(BJ)": 11.9, "rev-vdW-DF2": 11.8, "RPBE": null, "ωB97M-V": 10.9}, "spread_in_decades": 1.0}, {"celsius": 300, "log10_per_second": {"r²SCAN+rVV10": 11.9, "HSE06-D3(BJ)": 12.1, "rev-vdW-DF2": 12.0, "RPBE": null, "ωB97M-V": 11.3}, "spread_in_decades": 0.8}, {"celsius": 400, "log10_per_second": {"r²SCAN+rVV10": 12.1, "HSE06-D3(BJ)": 12.2, "rev-vdW-DF2": 12.2, "RPBE": null, "ωB97M-V": 11.6}, "spread_in_decades": 0.6}]}]}, "states": {"about": "All of these are r²SCAN+rVV10's, unless a key names another method. An atom's number is its place in the cell, and a bonded neighbour is any atom within about 1.3 times the sum of the covalent radii, which at a saddle can be a mere contact. Energies count from the surface before the step, with any arriving gas far away. An imaginary wavenumber is from DFT's curvature along a direction that the optimiser's model gave, so its size is a lower limit. Stiff vibrations are the harmonic ones above 1300 cm⁻¹, of the atoms around the reacting bonds alone. A slab's gap and edges are those of the whole thin slab at its k-points, surface states and underside included, so they aren't the material's own. Where a molecule has no bound empty level, its LUMO is a state of its box. The dipole is the whole cell's, and is positive where its positive end is on top.", "in_order": [{"state": "the surface before the step", "is": "a minimum", "energy_eV": 0.0, "lengths_Å": {"H98–N125": 3.08, "Ta108–O90": 3.81, "O90–H98": 0.96, "Ta108–N125": 2.09}, "bonded_neighbours_Å": {"O90": "H98 0.96, La78 2.48, La73 2.50, La81 2.61", "H98": "O90 0.96", "Ta108": "N113 1.81, N140 2.04, N125 2.09, O93 1.91, O100 2.23", "N125": "C126 1.46, C124 1.46, Ta108 2.09"}, "bader_charges_e": {"O90": -1.29, "H98": 0.54, "Ta108": 2.66, "N125": -1.24}, "gap_eV": {"r²SCAN+rVV10": 3.51, "HSE06-D3(BJ)": 4.17}, "band_edges_from_the_vacuum_eV": {"r²SCAN+rVV10": {"highest_filled": -4.68, "lowest_empty": -1.16}, "HSE06-D3(BJ)": {"highest_filled": -5.25, "lowest_empty": -1.08}}, "dipole_e_Å": 0.28}, {"state": "the path's start", "is": "a minimum", "energy_eV": 0.07, "lengths_Å": {"H98–N125": 2.01, "Ta108–O90": 3.22, "O90–H98": 0.98, "Ta108–N125": 2.12}, "other_bonds_since_the_reactants": "O65–La81, La74–O100, La75–O86, La78–O89, La80–O86 and La81–O93 formed, and O65–La75, La74–O86, La77–O89, La78–O93, La80–O100 and La81–O86 parted"}, {"state": "the saddle", "is": "a saddle", "energy_eV": 0.39, "lengths_Å": {"H98–N125": 1.26, "Ta108–O90": 2.84, "O90–H98": 1.28, "Ta108–N125": 2.28}, "angles_deg": {"O90–H98–N125": 162, "Ta108–N125–H98": 79, "H98–O90–Ta108": 57, "N125–Ta108–O90": 57}, "imaginary_wavenumber_per_cm": 1020, "bonded_neighbours_Å": {"O90": "La78 2.41, La81 2.57, La73 2.58", "H98": "N125 1.26", "Ta108": "N113 1.79, N140 2.08, N125 2.28, O93 1.89, O100 2.11", "N125": "H98 1.26, C126 1.47, C124 1.47, Ta108 2.28"}, "bader_charges_e": {"O90": -1.36, "H98": 0.52, "Ta108": 2.68, "N125": -1.21}, "gap_eV": {"r²SCAN+rVV10": 3.44, "HSE06-D3(BJ)": 4.11}, "dipole_e_Å": 0.38, "other_bonds_since_the_reactants": "O65–La81, La74–O100, La75–O86, La78–O89, La80–O86 and La81–O93 formed, and O65–La75, O71–La73, La74–O86, La77–O89, La78–O93, La80–O100 and La81–O86 parted"}, {"state": "the path's end", "is": "a minimum", "energy_eV": 0.13, "lengths_Å": {"H98–N125": 1.02, "Ta108–O90": 2.3, "O90–H98": 2.05, "Ta108–N125": 2.46}, "bonded_neighbours_Å": {"O90": "Ta108 2.30, La78 2.45, La81 2.46, La73 2.73", "H98": "N125 1.02", "Ta108": "N113 1.81, N140 2.10, N125 2.46, O93 1.90, O100 2.11, O90 2.30", "N125": "H98 1.02, C126 1.48, C124 1.48, Ta108 2.46"}, "bader_charges_e": {"O90": -1.38, "H98": 0.39, "Ta108": 2.72, "N125": -1.1}, "gap_eV": {"r²SCAN+rVV10": 3.2, "HSE06-D3(BJ)": 3.82}, "dipole_e_Å": 0.42, "other_bonds_since_the_reactants": "O65–La81, La74–O100, La75–O86, La78–O89, La80–O86 and La81–O93 formed, and O65–La75, O71–La73, La74–O86, La77–O89, La78–O93, La80–O100, La81–O86 and La81–O101 parted"}, {"state": "the surface after the step", "is": "a minimum", "lengths_Å": {"Ta108–O90": 2.09}, "stiff_vibrations_per_cm": [2996, 3429], "bonded_neighbours_Å": {"O90": "Ta108 2.09, La78 2.33, La81 2.51", "Ta108": "N113 1.83, N140 2.10, O93 1.87, O100 2.08, O90 2.09"}, "bader_charges_e": {"O90": -1.35, "Ta108": 2.69}, "gap_eV": {"r²SCAN+rVV10": 3.17, "HSE06-D3(BJ)": 3.83}, "band_edges_from_the_vacuum_eV": {"r²SCAN+rVV10": {"highest_filled": -4.44, "lowest_empty": -1.27}, "HSE06-D3(BJ)": {"highest_filled": -5.01, "lowest_empty": -1.19}}, "dipole_e_Å": 0.21, "other_bonds_since_the_reactants": "O65–La81, La74–O100, La75–O86, La77–O93, La78–O89, La80–O86 and La81–O93 formed, and O65–La75, La73–O90, La74–O86, La77–O89, La78–O93, La80–O100 and La81–O86 parted"}, {"state": "the leaving gas", "is": "a molecule of C₄H₁₁N", "lengths_Å": {"H98–N125": 1.02}, "bonded_neighbours_Å": {"H98": "N125 1.02", "N125": "H98 1.02, C126 1.46, C124 1.46"}, "bader_charges_e": {"H98": 0.33, "N125": -1.04}, "homo_lumo_gap_eV": {"r²SCAN+rVV10": 5.15, "HSE06-D3(BJ)": 5.58}}]}, "structures": {"about": "Positions in Å of the reacting groups and the atoms that hold them, with the vacuum along +z. The slab is periodic in its plane, so two bonded atoms may be printed a cell apart. The minima and saddles are r²SCAN+rVV10's.", "the path's start": "La73 8.10 4.45 15.98; La78 5.87 0.76 15.73; La81 9.93 1.24 15.62; O90 7.70 2.06 16.73; O93 9.62 -0.58 17.15; H98 7.53 1.92 17.69; O100 6.98 -0.66 17.57; Ta108 8.68 -0.21 18.79; N113 8.66 -1.70 19.80; C123 6.51 3.64 19.51; C124 7.60 2.66 19.94; N125 7.37 1.26 19.58; C126 6.12 0.76 20.12; C127 5.98 0.88 21.64; H128 6.81 4.66 19.74; H129 5.56 3.46 20.03; H130 6.30 3.57 18.44; H131 7.75 2.78 21.03; H132 8.54 2.97 19.49; H133 5.25 1.25 19.65; H134 6.04 -0.30 19.86; H135 6.84 0.43 22.13; H136 5.91 1.92 21.96; H137 5.07 0.37 21.98; N140 10.29 0.94 19.47", "the saddle": "La73 8.09 4.36 16.04; La78 5.94 0.79 15.75; La81 9.91 1.23 15.61; O90 7.76 1.93 16.84; O93 9.64 -0.62 17.18; H98 7.29 1.82 18.02; O100 6.95 -0.64 17.62; Ta108 8.66 -0.03 18.70; N113 8.62 -1.34 19.92; C123 6.42 4.01 19.43; C124 7.51 2.99 19.73; N125 7.20 1.63 19.27; C126 5.96 1.12 19.87; C127 5.96 1.13 21.39; H128 6.76 5.02 19.68; H129 5.50 3.83 20.00; H130 6.14 3.99 18.37; H131 7.72 3.01 20.81; H132 8.43 3.30 19.24; H133 5.08 1.69 19.51; H134 5.83 0.09 19.53; H135 6.85 0.62 21.77; H136 5.93 2.14 21.80; H137 5.08 0.60 21.76; N140 10.22 1.18 19.37", "the path's end": "La73 8.09 4.32 16.04; La78 5.97 0.80 15.75; La81 9.92 1.17 15.53; O90 7.94 1.73 16.88; O93 9.59 -0.59 17.17; H98 6.58 1.87 18.42; O100 6.81 -0.57 17.64; Ta108 8.55 0.24 18.52; N113 8.52 -0.98 19.86; C123 6.08 4.21 19.54; C124 7.20 3.21 19.76; N125 6.87 1.81 19.40; C126 5.76 1.23 20.19; C127 5.96 1.37 21.68; H128 6.40 5.21 19.82; H129 5.19 3.98 20.14; H130 5.76 4.23 18.49; H131 7.53 3.23 20.80; H132 8.07 3.48 19.15; H133 4.80 1.69 19.91; H134 5.71 0.17 19.92; H135 6.95 1.01 21.97; H136 5.86 2.40 22.02; H137 5.22 0.77 22.21; N140 10.08 1.48 19.27"}, "notes_on_the_results": {"doubts": ["By the path's start, La75–O86 and La80–O86 formed, and O65–La75 parted too. The equation doesn't show that, and the energies include it.", "By the surface after the step, La77–O89 parted too. The equation doesn't show that, and the energies include it.", "The step draws O100 and O90, which are to hold Ta108, from 4.1 to 2.5 Å apart. Its energies include any strain of that, and may be far lower at a closer pair.", "This path's product lies 0.9 eV above the lowest that was found in r²SCAN+rVV10, so the rise to it is this path's alone, and the step's may be far lower."]}, "run_times": ["search for the lowest product with the learned potential PET-MAD and D3(BJ), 2 runs (152 to 168 atoms): 784 to 1,028 s each on 16 vCPUs (AMD EPYC).", "first guesses at the step's saddles with the learned potential PET-MAD and D3(BJ), 2 runs (152 to 168 atoms): 1,038 to 1,127 s each on 16 vCPUs (AMD EPYC, Intel Xeon).", "relaxations with a learned potential, and not DFT, 2 runs (136 to 152 atoms): 19 to 82 s each on one shared H100.", "checks of the proposed structures with the learned potential PET-MAD and D3(BJ), 3 runs (152 to 168 atoms): 139 to 371 s each on 8 vCPUs (AMD EPYC, Intel Xeon).", "r²SCAN+rVV10 relaxation in our DFT code, with the learned potential PET-MAD choosing the steps, 13 runs (108 to 152 atoms): 55 to 334 s each on 16 vCPUs (AMD EPYC, Intel Xeon).", "r²SCAN+rVV10 single point in our DFT code, with a search for lower electronic states, 18 runs (108 to 152 atoms): 65 to 581 s each on 16 vCPUs (AMD EPYC, AMD EPYC 9755, Intel Xeon, Intel Xeon 6975P-C, Intel Xeon Platinum 8259CL, Intel Xeon Platinum 8488C).", "r²SCAN+rVV10 relaxation of a molecule in our DFT code, with the learned potential PET-MAD choosing the steps (60 atoms): 102 s on 16 vCPUs (AMD EPYC).", "r²SCAN+rVV10 single point of a molecule in our DFT code, with a search for lower electronic states (60 atoms): 69 s on 16 vCPUs (AMD EPYC).", "relaxations with the learned potential PET-MAD and D3(BJ), 2 runs (136 to 152 atoms): 160 to 164 s each on 16 vCPUs (AMD EPYC, Intel Xeon).", "search for the step's paths with the learned potential PET-MAD and D3(BJ) (152 atoms): 7,706 s on 16 vCPUs (AMD EPYC).", "searches for saddles and their ends with a learned potential, and not DFT, 3 runs (152 atoms): 20 to 252 s each on one shared H100.", "turning groups about their bonds, with no energies: 3 s on 4 vCPUs (AMD EPYC).", "r²SCAN+rVV10 search for saddles and their ends in our DFT code, with the learned potential PET-MAD choosing the steps (152 atoms): 1,402 s on 16 vCPUs (AMD EPYC).", "r²SCAN+rVV10 relaxation of a molecule in our DFT code, with the learned potential PET-MAD choosing the steps, 2 runs (16 atoms): 35 to 81 s each on 8 vCPUs (AMD EPYC, Intel Xeon).", "r²SCAN+rVV10 single point of a molecule in our DFT code, with a search for lower electronic states, 2 runs (16 atoms): 33 to 118 s each on 8 vCPUs (AMD EPYC, Intel Xeon).", "rev-vdW-DF2 single point in our DFT code, with a search for lower electronic states, 2 runs (136 to 152 atoms): 227 to 281 s each on 16 vCPUs (Intel Xeon).", "RPBE single point in our DFT code, with a search for lower electronic states, 2 runs (136 to 152 atoms): 120 to 213 s each on 16 vCPUs (Intel Xeon).", "HSE06-D3(BJ) single point in our DFT code, with a search for lower electronic states (136 atoms): 19 s on one H100.", "ωB97M-V single point in our DFT code, with a search for lower electronic states (136 atoms): 60 s on one H100.", "rev-vdW-DF2 single point of a molecule in our DFT code, with a search for lower electronic states (16 atoms): 27 s on 8 vCPUs (AMD EPYC).", "RPBE single point of a molecule in our DFT code, with a search for lower electronic states (16 atoms): 23 s on 8 vCPUs (AMD EPYC).", "HSE06-D3(BJ) single point of a molecule in our DFT code, with a search for lower electronic states (16 atoms): 36 s on 8 vCPUs (AMD EPYC).", "ωB97M-V single point of a molecule in our DFT code, with a search for lower electronic states (16 atoms): 112 s on 8 vCPUs (AMD EPYC).", "HSE06-D3(BJ) single point in our DFT code, with a search for lower electronic states (152 atoms): 251 s on 16 vCPUs (AMD EPYC).", "ωB97M-V single point in our DFT code, with a search for lower electronic states (152 atoms): 3,669 s on 16 vCPUs (Intel Xeon).", "rev-vdW-DF2 single points on 3 structures in our DFT code, with a search for lower electronic states (152 atoms): 229 s on 16 vCPUs (Intel Xeon).", "RPBE single points on 3 structures in our DFT code, with a search for lower electronic states (152 atoms): 287 s on 16 vCPUs (AMD EPYC 9755).", "HSE06-D3(BJ) single points on 3 structures in our DFT code, with a search for lower electronic states (152 atoms): 1,059 s on 16 vCPUs (AMD EPYC).", "ωB97M-V single points on 3 structures in our DFT code, with a search for lower electronic states (152 atoms): 3,552 s on 16 vCPUs (AMD EPYC).", "r²SCAN+rVV10 force constants by finite differences in our DFT code, 4 runs (136 to 152 atoms): 1,491 to 2,668 s each on 16 vCPUs (AMD EPYC 9755, Intel Xeon).", "r²SCAN+rVV10 force constants by finite differences in our DFT code (16 atoms): 225 s on 8 vCPUs (AMD EPYC)."]}